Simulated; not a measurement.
{"formula": "Zn2SnTe4", "space_group": "P-42m", "property": "band gap", "method": {"name": "HSE06, without phonons or spin–orbit coupling, but for the values that name the coupling", "program": "dft"}, "notes": ["The change that spin–orbit coupling makes to the gap is from HSE06 made self-consistent with it.", "The gap with the coupling is the one to compare with measurement.", "In our tests on 16 gaps under 4 eV, HSE06 with the coupling was 0.2 eV narrower than measured on average, and it can be 1 eV narrower in an ionic crystal."], "caution": "Some of these results are doubtful; see the notes after them.", "structure": {"cell": {"a": 6.055, "c": 6.008}, "sites": [["Zn", "2e", 0.5, 0, 0], ["Sn", "1b", 0.5, 0.5, 0.5], ["Te", "4n", 0.2241, 0.2241, 0.257]], "relaxed_in": "r²SCAN+rVV10", "starting_structure": "a calculated one from the Alexandria database"}, "values": {"band_gap_eV": 0.36, "gap_type": "direct", "valence_top_at": "Γ", "conduction_bottom_at": "Γ", "least_direct_gap_eV": 0.36, "band_gap_with_spin_orbit_eV": 0.17, "least_direct_gap_with_spin_orbit_eV": 0.17}, "ground_state": {"method": "r²SCAN+rVV10", "program": "dft", "energy_above_hull_meV_per_atom": 30, "band_gap_eV": 0.0, "band_gap_with_spin_orbit_eV": 0.0, "magnetic_order": "none"}, "notes_on_the_results": {"notes": ["In so narrow a gap the coupling may have inverted the bands, which this calculation doesn't check.", "The remaining notes are on the crystal's structure and ground state.", "The ground state's bands, in r²SCAN+rVV10, touch or overlap only slightly, and that functional can close a real gap."], "on_the_method": {"known_error": "In our tests on 27 semiconductors to which it gave under 1 eV, HSE06 missed the measured gap by 0.2 eV on average."}}, "run_times": {"this_property": ["HSE06 single point with band energies, 6 runs (7 atoms): from 25 s (54 k-points, bands at 1 k-point) to 65 s (5×5×5 k-mesh, bands at 5 k-points) on 16 vCPUs (AMD EPYC), summing to 4.1 min.", "HSE06+SOC single point with band energies, 4 runs (7 atoms, 54 k-points): from 2.5 min (bands at 2 k-points) to 4.8 min (bands at 3 k-points) on 16 vCPUs (AMD EPYC), summing to 16 min.", "Together these used 5.4 vCPU-hours."]}}